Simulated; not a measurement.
{"formula": "HfSnO4", "space_group": "I4_1md", "property": "Seebeck coefficient against doping and temperature", "of": {"carriers": "electrons"}, "method": {"name": "Boltzmann equation at a constant relaxation time, on r²SCAN's bands with spin–orbit coupling", "program": "The DFT code and BoltzTraP2 26.3.1", "known_error": "In our only tests with gaps over 1 eV in r²SCAN, on three oxides and TiCoSb, whose gaps reach 2.2 eV, it fell short of all 14 measured coefficients, typically by a third."}, "notes": ["BoltzTraP2 interpolated the bands from 74 k-points that symmetry leaves distinct, and misses further points near the edges by about 1 meV.", "Each mass is that of one parabolic band with as many electrons and the same conductivity or Seebeck coefficient.", "The values without an axis are for grains of all orientations side by side.", "While one sign of carrier conducts, the coefficient depends on how the relaxation time changes with energy, and not on its length. The second set of values has scattering in proportion to the density of states, which in doped crystals missed measurements by more, nearly always falling short, and sometimes had the wrong sign.", "The highest power factor is sought among the dopings of 10¹⁷ to 10²¹ per cm³ that give the coefficient the carriers' own sign, and leave the Fermi level within 0.5 eV of the gap.", "Doping only moves the Fermi level in the static crystal's bands, which is crude at 10²¹ per cm³. Phonon drag and polarons are left out, and whether the crystal can be so doped or so heated isn't calculated.", "The remaining notes are on the crystal's structure and ground state.", "The gap in r²SCAN is typically 20 to 30% too narrow, by our tests."], "caution": "Some of these results are doubtful; see the notes after them.", "values": {"net_doping_per_cm3": [1e+18, 1e+19, 1e+20, 1e+21], "seebeck_coefficient_microvolt_per_K": {"300 K": [-360, -174, -50, null], "600 K": [-450, -256, -96, null], "900 K": [-504, -308, -133, null]}, "seebeck_coefficient_with_scattering_by_density_of_states_microvolt_per_K": {"300 K": [-310, -133, -28, null], "600 K": [-399, -208, -59, null], "900 K": [-451, -256, -88, null]}, "seebeck_coefficient_by_axis_microvolt_per_K": {"a": {"300 K": [-359, -173, -50, null], "600 K": [-449, -256, -94, null], "900 K": [-503, -307, -131, null]}, "c": {"300 K": [-360, -174, -51, null], "600 K": [-451, -257, -97, null], "900 K": [-506, -310, -136, null]}}, "conductivity_over_relaxation_time_1e18_per_ohm_m_s": {"300 K": [0.079, 0.78, 7.2, null], "600 K": [0.076, 0.75, 7.0, null], "900 K": [0.073, 0.72, 6.8, null]}, "conductivity_over_relaxation_time_by_axis_1e18_per_ohm_m_s": {"a": {"300 K": [0.07, 0.69, 6.3, null], "600 K": [0.067, 0.66, 6.1, null], "900 K": [0.064, 0.63, 5.9, null]}, "c": {"300 K": [0.098, 0.97, 9.0, null], "600 K": [0.095, 0.94, 8.9, null], "900 K": [0.091, 0.91, 8.7, null]}}, "fermi_level_above_the_conduction_band_bottom_eV": {"300 K": [-0.04, 0.03, 0.21, null], "600 K": [-0.14, -0.01, 0.2, null], "900 K": [-0.26, -0.07, 0.18, null]}, "conductivity_mass_in_electron_masses": {"300 K": [0.36, 0.36, 0.39, null], "600 K": [0.37, 0.37, 0.4, null], "900 K": [0.39, 0.39, 0.41, null]}, "seebeck_mass_in_electron_masses": {"300 K": [0.35, 0.35, 0.36, null], "600 K": [0.36, 0.36, 0.37, null], "900 K": [0.36, 0.36, 0.37, null]}, "highest_power_factor_over_relaxation_time_1e10_W_per_m_K2_s": {"300 K": 2.5, "600 K": 6.8, "900 K": 12}, "doping_at_that_power_factor_per_cm3": {"300 K": 2e+19, "600 K": 5e+19, "900 K": 9e+19}, "seebeck_coefficient_at_that_power_factor_microvolt_per_K": {"300 K": -131, "600 K": -136, "900 K": -138}, "gap_of_these_bands_eV": 3.02}, "structure": {"cell": {"a": 6.788, "c": 6.439}, "sites": [["Hf", "4a", 0, 0, 0], ["Sn", "4a", 0, 0, 0.4966], ["O", "8b", 0, 0.1952, 0.7461], ["O", "8b", 0, 0.1949, 0.25]], "relaxed_in": "r²SCAN", "starting_structure": "a calculated one from the Alexandria database"}, "ground_state": {"method": "r²SCAN", "program": "dft", "energy_above_hull_meV_per_atom": 50, "magnetic_order": "none"}, "notes_on_the_results": {"notes": ["The bands have a gap of 3.02 eV, against a gap of 3.02 eV without spin–orbit coupling.", "Within 0.3 eV of their bottom, the conduction bands have minima at Γ (one valley).", "A null Seebeck coefficient at one doping is where the Fermi level would lie over 0.5 eV beyond the gap, which wasn't calculated.", "The remaining notes are on the crystal's structure and ground state.", "Learned potentials relaxed some other structures of this formula and put them higher, and DFT didn't calculate them, so one may still be lower."]}, "run_times": {"this_property": ["r²SCAN+SOC single point with band energies, 3 runs (12 atoms, 4×4×4 k-mesh): from 9 s (bands at 19 k-points) to 16 s (bands at 43 k-points) on 16 vCPUs (AMD EPYC), summing to 39 s.", "BoltzTraP2, band interpolation and Boltzmann transport (12 atoms, 20 bands, 74 irreducible k-points): 11 s on 4 vCPUs (AMD EPYC).", "BoltzTraP2, band interpolation and search for valleys (12 atoms, 20 bands, 74 irreducible k-points): 3 s on 4 vCPUs (AMD EPYC).", "Together these used 11 vCPU-minutes."]}}